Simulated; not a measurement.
{"material": "amorphous SiO₂/largely crystalline HfO₂ with an oxide layer of 50% Hg and 50% Sn", "family": "dipole layers between amorphous silica and largely crystalline hafnia", "design": {"dopant": "Hg", "codopant": "Sn", "share": 50}, "added_cations_1e14_per_cm2": {"Hg": 3.63, "Sn": 3.63}, "method": "Learned potentials made this structure. NEP89 quenched the two films, and PET-MAD relaxed them, and then, with every mass set to 25 u, melted the middle of the stack at 5000 K, held it at 3200 K for 4.5 ps, cooled it to 1400 K in 9 ps and then to 100 K, and relaxed it. r²SCAN at 500 eV (PAW, Γ point, dipole correction) then relaxed it for up to 12 steps, towards 0.12 eV/Å. Atoms tagged 0 stayed where the potentials put them, and those tagged 2 moved as one body. The undoped stacks' and crystalline oxides' values were calculated beforehand in the DFT code, with the same PAW files. A threshold shift is the vacuum step of a blank, which is the same stack with a layer of HfO₂, less this stack's.", "check_against_measurements": "This method missed its check: for six elements, differences between mean shifts were 0.32 V off, where 0.25 was allowed and predicting no change gives 0.44. That supports a large change's direction, and not its size. The other quantities are unchecked. No measured shift was compared for Hg. No measured shift was compared for Sn.", "limits": "There is no silicon channel, gate metal or fixed charge, and the layer was put at the interface by hand. The potentials have no explicit long-range electrostatics. PET-MAD's energies favour large dipoles more than r²SCAN's do, so it probably exaggerates differences between layers. The slab's free faces can set its gap. The melt's height is fixed by an assumed volume for each oxide, which the added thickness mostly repeats.", "note": "This is one small glass. Its step scatters from glass to glass by 0.6 to 1.2 V, depending on the layer, so only the mean of many is a prediction. A state's shares are as the DFT code divides it among the atoms, and another division would give other shares.", "zero_of_the_shifts": "The blank only adds HfO₂ to HfO₂, which should shift nothing, yet its vacuum step lies 0.26 ± 0.05 V from that of the stack with no layer, for an unknown cause. So the zero of these shifts is unsure by about that much, and those from the blank were mostly more negative than the measured ones.", "threshold_shift_of_all_cells_V": {"mean": -0.387, "standard_error": 0.074, "cells": 104, "mean_from_the_stack_with_no_layer": -0.126}, "r2SCAN": {"vacuum_step_hafnia_less_silica_eV": -0.892, "slab_gap_eV": 2.064, "highest_filled_state_shares": {"Si": 0.0, "O": 0.94, "Hf": 0.06, "Hg": 0.0, "Sn": 0.0}, "lowest_empty_state_shares": {"Si": 0.02, "O": 0.51, "Hf": 0.02, "Hg": 0.34, "Sn": 0.11}, "threshold_shift_V": -0.635, "largest_force_left_eV_per_angstrom": 0.065, "dopants": {"Hg": {"effective_coordination_number": 2.16, "oxygen_bond_angstrom": 2.038, "share_of_its_oxygens_on_Si": 0.43, "share_of_its_oxygens_on_Hf": 0.14}, "Sn": {"effective_coordination_number": 4.41, "oxygen_bond_angstrom": 1.987, "share_of_its_oxygens_on_Si": 0.5, "share_of_its_oxygens_on_Hf": 0.31}}, "Si_O_Si_bridges": 42, "oxygens_on_one_Si": 12, "O_O_bonds": 0}, "structure_from_the_learned_potentials": {"cell_angstrom": [10.5, 10.5, 29.0], "elements": "Si O O O O O O O O O Si O Si O O Si Si Si O O O O Si O O O O O Si O O Si O O O Si Si O O O O O O O O Si O Si O O Si Si Si O Si Si Si Si O O Si O O Si O O O Si O O Si O O O Hf Hf Hf O O Hf Hf O O O O Hf O O O Hf O O Hf O O O Hf O O Hf Hf Hf O Hf O O O O Hf O Hf O O O Hf Hf O O O O Hf O Hf O Hf O O O O Hf O O O O O O O Hf O O O O Hf Hf Hg O O O O Hg O Sn O Sn O O O Sn Hg O O O Sn Hg", "tags": "10111111100010110000100100100100111111000100100010111111100011001100011121121111111122221112121212122121122122222111212221212212122211211121122211111111111111111111", "positions_angstrom": [[6.278, 3.501, 11.193], [1.604, 3.578, 8.515], [9.236, 1.678, 9.289], [7.661, 3.05, 10.514], [5.85, 4.733, 10.224], [8.646, 9.789, 9.787], [2.565, 1.304, 15.539], [3.994, 6.341, 10.745], [5.31, 9.265, 10.344], [5.848, 6.997, 8.878], [1.526, 3.075, 6.982], [8.261, 9.441, 5.251], [9.218, 3.085, 10.072], [1.726, 1.472, 6.917], [8.533, 5.851, 12.197], [3.856, 6.626, 12.359], [8.939, 3.014, 5.897], [4.393, 4.19, 6.924], [9.164, 0.213, 7.374], [5.529, 4.785, 5.866], [2.876, 10.136, 10.321], [5.599, 0.946, 6.079], [9.341, 0.075, 5.756], [2.342, 6.491, 12.92], [7.541, 5.536, 7.435], [2.897, 3.779, 6.318], [2.276, 9.853, 13.042], [0.413, 10.182, 5.494], [8.28, 0.438, 8.694], [0.417, 4.136, 13.895], [4.138, 5.215, 8.157], [7.196, 8.347, 5.883], [1.173, 5.472, 10.519], [6.784, 7.576, 11.763], [0.485, 8.336, 9.776], [10.008, 9.309, 10.588], [1.53, 7.98, 8.6], [6.649, 3.814, 12.741], [1.435, 9.415, 7.734], [3.192, 10.084, 5.846], [8.231, 4.339, 5.194], [9.743, 4.351, 9.156], [5.116, 2.912, 7.62], [6.744, 0.899, 8.409], [8.346, 6.876, 9.687], [7.1, 5.345, 5.876], [7.702, 2.66, 6.921], [7.386, 6.855, 8.379], [3.133, 8.008, 8.953], [7.171, 6.848, 5.195], [0.784, 4.965, 9.052], [4.881, 5.815, 9.497], [2.059, 0.081, 11.649], [10.219, 3.175, 11.397], [3.965, 9.359, 9.419], [8.312, 7.147, 11.283], [5.702, 8.819, 11.843], [1.708, 10.411, 6.478], [7.702, 8.119, 7.412], [9.097, 1.572, 5.105], [3.677, 2.481, 15.275], [3.136, 4.036, 12.125], [4.488, 10.1, 8.075], [6.295, 1.896, 7.218], [1.09, 6.403, 8.186], [0.425, 10.473, 11.27], [5.653, 8.899, 5.901], [4.717, 10.113, 6.466], [10.487, 3.394, 6.408], [2.45, 1.649, 11.803], [3.728, 2.559, 12.234], [4.356, 8.206, 12.501], [4.605, 5.982, 23.895], [0.975, 7.547, 18.269], [4.956, 5.814, 18.387], [6.044, 9.485, 22.368], [10.431, 2.66, 18.485], [4.924, 5.884, 13.31], [1.313, 9.192, 15.782], [7.643, 0.548, 19.816], [2.086, 7.547, 16.636], [0.082, 2.534, 16.352], [6.31, 2.535, 20.182], [8.874, 2.187, 19.632], [2.164, 5.984, 23.843], [0.794, 2.484, 22.363], [9.856, 9.483, 23.894], [4.929, 0.734, 22.077], [3.491, 6.224, 19.736], [5.291, 2.441, 18.238], [8.773, 6.002, 20.086], [10.178, 7.734, 22.08], [4.882, 9.622, 18.55], [4.93, 7.732, 22.081], [7.405, 6.446, 15.035], [10.18, 4.234, 22.079], [2.196, 0.53, 19.754], [2.164, 2.484, 23.836], [3.582, 9.515, 20.191], [8.71, 4.232, 23.472], [6.047, 2.483, 22.373], [7.636, 4.26, 19.721], [9.856, 5.983, 23.894], [7.574, 7.72, 19.629], [6.367, 4.275, 18.102], [4.93, 4.232, 22.08], [2.205, 0.731, 21.881], [4.986, 9.462, 16.186], [0.795, 5.984, 22.368], [2.164, 9.487, 23.841], [3.458, 4.231, 23.469], [7.415, 2.486, 23.85], [7.458, 4.229, 21.888], [8.672, 9.432, 19.65], [2.278, 7.921, 19.79], [10.008, 6.117, 18.448], [7.457, 0.739, 21.888], [6.4, 0.643, 18.21], [7.456, 7.733, 21.887], [4.605, 9.482, 23.892], [3.458, 0.732, 23.466], [1.295, 2.51, 20.123], [6.044, 5.982, 22.37], [9.144, 4.259, 18.231], [3.459, 7.732, 23.47], [7.414, 9.487, 23.841], [6.189, 9.502, 20.24], [2.208, 4.235, 21.882], [1.01, 9.488, 20.281], [8.709, 7.733, 23.471], [9.858, 2.482, 23.892], [10.178, 0.733, 22.076], [2.928, 3.908, 15.417], [4.194, 2.195, 13.751], [4.605, 2.481, 23.895], [3.951, 3.883, 18.828], [9.741, 0.599, 14.585], [2.337, 4.486, 19.799], [7.415, 5.984, 23.843], [0.847, 0.797, 18.1], [0.972, 5.988, 20.235], [2.207, 7.733, 21.886], [0.794, 9.484, 22.367], [8.71, 0.733, 23.471], [8.014, 10.305, 13.78], [6.286, 9.95, 12.839], [8.568, 7.289, 17.935], [5.833, 7.734, 18.371], [3.818, 1.04, 18.648], [3.694, 9.751, 14.551], [5.043, 2.426, 11.259], [1.361, 4.84, 12.326], [4.914, 2.389, 16.286], [6.872, 5.654, 13.349], [6.247, 5.863, 20.174], [0.618, 6.078, 16.268], [3.73, 6.37, 16.881], [0.823, 0.562, 16.064], [6.167, 7.885, 15.684], [3.096, 8.713, 17.999], [9.314, 8.357, 11.724], [1.215, 4.266, 18.118], [1.06, 4.239, 15.819], [10.007, 1.996, 13.047]]}, "structure_after_r2SCAN": {"cell_angstrom": [10.5, 10.5, 29.0], "elements": "Si O O O O O O O O O Si O Si O O Si Si Si O O O O Si O O O O O Si O O Si O O O Si Si O O O O O O O O Si O Si O O Si Si Si O Si Si Si Si O O Si O O Si O O O Si O O Si O O O Hf Hf Hf O O Hf Hf O O O O Hf O O O Hf O O Hf O O O Hf O O Hf Hf Hf O Hf O O O O Hf O Hf O O O Hf Hf O O O O Hf O Hf O Hf O O O O Hf O O O O O O O Hf O O O O Hf Hf Hg O O O O Hg O Sn O Sn O O O Sn Hg O O O Sn Hg", "tags": "10111111100010110000100100100100111111000100100010111111100011001100011121121111111122221112121212122121122122222111212221212212122211211121122211111111111111111111", "positions_angstrom": [[6.23, 3.471, 11.106], [1.604, 3.578, 8.515], [9.236, 1.66, 9.275], [7.575, 3.083, 10.314], [5.806, 4.805, 10.29], [8.581, 9.757, 9.764], [2.147, 1.328, 15.191], [3.89, 6.371, 10.67], [5.162, 9.171, 10.34], [5.848, 6.997, 8.878], [1.526, 3.075, 6.982], [8.261, 9.441, 5.251], [9.148, 3.122, 9.929], [1.726, 1.472, 6.917], [8.425, 5.813, 12.196], [3.757, 6.506, 12.302], [8.939, 3.014, 5.897], [4.393, 4.19, 6.924], [9.164, 0.213, 7.374], [5.529, 4.785, 5.866], [2.752, 10.074, 10.179], [5.599, 0.946, 6.079], [9.341, 0.075, 5.756], [2.241, 6.413, 12.86], [7.541, 5.536, 7.435], [2.897, 3.779, 6.318], [2.184, 9.828, 12.863], [0.413, 10.182, 5.494], [8.28, 0.438, 8.694], [0.145, 4.161, 13.69], [4.138, 5.215, 8.157], [7.196, 8.347, 5.883], [0.993, 5.554, 10.426], [6.735, 7.604, 11.764], [0.418, 8.278, 9.695], [9.946, 9.239, 10.53], [1.487, 7.946, 8.531], [6.701, 3.645, 12.659], [1.435, 9.415, 7.734], [3.192, 10.084, 5.846], [8.231, 4.339, 5.194], [9.689, 4.344, 8.978], [5.116, 2.912, 7.62], [6.744, 0.899, 8.409], [8.32, 6.843, 9.697], [7.1, 5.345, 5.876], [7.702, 2.66, 6.921], [7.386, 6.855, 8.379], [3.099, 7.946, 8.84], [7.171, 6.848, 5.195], [0.727, 4.978, 8.96], [4.85, 5.84, 9.487], [1.949, 0.068, 11.488], [10.123, 3.249, 11.253], [3.886, 9.305, 9.349], [8.238, 7.121, 11.295], [5.561, 8.74, 11.83], [1.708, 10.411, 6.478], [7.702, 8.119, 7.412], [9.097, 1.572, 5.105], [3.28, 2.497, 15.003], [2.954, 4.033, 11.814], [4.488, 10.1, 8.075], [6.295, 1.896, 7.218], [1.046, 6.386, 8.064], [0.324, 10.444, 11.16], [5.653, 8.899, 5.901], [4.717, 10.113, 6.466], [10.487, 3.394, 6.408], [2.336, 1.631, 11.554], [3.577, 2.574, 11.996], [4.298, 8.051, 12.561], [3.92, 5.992, 23.606], [0.36, 7.562, 17.951], [4.319, 5.807, 18.137], [5.358, 9.496, 22.08], [9.83, 2.668, 18.175], [4.826, 5.628, 13.134], [0.845, 9.229, 15.46], [7.023, 0.56, 19.551], [1.505, 7.558, 16.337], [-0.352, 2.55, 16.058], [5.679, 2.55, 19.91], [8.242, 2.18, 19.281], [1.478, 5.994, 23.555], [0.108, 2.495, 22.074], [9.17, 9.494, 23.606], [4.244, 0.745, 21.788], [2.837, 6.234, 19.464], [4.67, 2.438, 18.026], [8.128, 6.036, 19.778], [9.493, 7.745, 21.792], [4.281, 9.623, 18.283], [4.245, 7.744, 21.793], [7.145, 6.301, 15.014], [9.494, 4.245, 21.79], [1.573, 0.527, 19.494], [1.478, 2.495, 23.548], [2.934, 9.512, 19.914], [8.024, 4.243, 23.183], [5.361, 2.494, 22.084], [7.015, 4.281, 19.439], [9.17, 5.994, 23.606], [6.932, 7.74, 19.37], [5.757, 4.293, 17.837], [4.244, 4.243, 21.792], [1.52, 0.742, 21.592], [4.682, 9.372, 16.03], [0.109, 5.995, 22.08], [1.478, 9.498, 23.553], [2.772, 4.242, 23.18], [6.729, 2.497, 23.562], [6.772, 4.24, 21.599], [8.035, 9.44, 19.391], [1.63, 7.933, 19.5], [9.372, 6.161, 18.136], [6.772, 0.75, 21.599], [5.78, 0.648, 17.963], [6.771, 7.744, 21.598], [3.919, 9.494, 23.604], [2.772, 0.743, 23.178], [0.626, 2.535, 19.827], [5.358, 5.993, 22.082], [8.564, 4.282, 17.956], [2.773, 7.743, 23.182], [6.729, 9.498, 23.553], [5.548, 9.503, 19.959], [1.522, 4.246, 21.594], [0.365, 9.5, 19.981], [8.023, 7.744, 23.182], [9.172, 2.493, 23.603], [9.493, 0.744, 21.788], [2.534, 3.926, 15.13], [3.94, 2.244, 13.537], [3.919, 2.492, 23.606], [3.324, 3.887, 18.586], [9.493, 0.595, 14.278], [1.699, 4.509, 19.534], [6.729, 5.995, 23.555], [0.274, 0.796, 17.814], [0.304, 5.993, 19.926], [1.521, 7.744, 21.598], [0.109, 9.494, 22.078], [8.024, 0.744, 23.183], [7.765, 10.354, 13.584], [6.02, 9.972, 12.772], [7.924, 7.343, 17.637], [5.213, 7.711, 18.127], [3.196, 1.041, 18.376], [3.463, 9.707, 14.428], [4.959, 2.442, 11.116], [1.203, 4.827, 12.198], [4.458, 2.377, 16.066], [6.769, 5.493, 13.309], [5.601, 5.858, 19.908], [0.064, 6.081, 15.954], [3.12, 6.356, 16.608], [0.443, 0.595, 15.811], [5.915, 7.792, 15.596], [2.495, 8.728, 17.705], [9.283, 8.302, 11.694], [0.652, 4.267, 17.808], [0.685, 4.262, 15.635], [9.8, 2.041, 12.844]]}, "run_times": ["melt and quench of 2 cells with the learned potential PET-MAD, 64 runs (164 atoms): 2,399 to 5,592 s each on 4 vCPUs (AMD EPYC, Intel Xeon).", "r²SCAN relaxation, 123 runs (164 atoms): 128 to 1,615 s each on 16 vCPUs (AMD EPYC, Intel Xeon).", "HSE06 single point, 4 runs (164 atoms): 412 to 1,012 s each on 16 vCPUs (AMD EPYC, Intel Xeon)."]}